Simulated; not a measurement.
{"formula": "RbPH", "space_group": "P1", "property": "effective masses", "method": {"name": "r²SCAN+rVV10 without spin–orbit coupling or phonons, as the bare bands' conductivity masses, averaged over each edge's carriers at 300 K", "program": "The DFT code and BoltzTraP2 26.3.1", "known_error": "In our tests against HSE06 with spin–orbit coupling, r²SCAN's mean masses were 8% off for the electrons of 12 semiconductors and 13% off for the holes of nine, which were mostly too light."}, "notes": ["A carrier's mass is the harmonic mean over directions.", "The distance to the next band is the least at one k-point, among the states within 0.1 eV of the edge.", "Coordinates of k are in the reciprocal axes of the conventional cell.", "The remaining notes are on the crystal's structure and ground state.", "The gap in r²SCAN+rVV10 is typically 20 to 30% too narrow, by our tests."], "structure": {"cell": {"a": 5.199, "b": 6.235, "c": 6.138, "alpha": 88.7, "beta": 68.26, "gamma": 65.68}, "sites": [["Rb", "1a", 0, 0, 0], ["Rb", "1a", 0.0417, 0.502, 0.4567], ["P", "1a", 0.3843, 0.8814, 0.3725], ["P", "1a", 0.6851, 0.6126, 0.0565], ["H", "1a", 0.3984, 0.738, 0.5597], ["H", "1a", 0.4841, 0.5311, 0.0072]], "relaxed_in": "r²SCAN+rVV10", "starting_structure": "a calculated one from the Alexandria database"}, "values": {"electron_mass_mₑ": 0.54, "electron_masses_by_direction_mₑ": {"at 9° from a": 0.48, "at 12° from [1−1−1]": 0.56, "at 3° from [01−1]": 0.6}, "electron_density_of_states_mass_mₑ": 0.84, "effective_density_of_conduction_states_at_300_K_per_cm3": 1.9e+19, "conduction_bottom_at": "near k = (0, 0.19, 0.25)", "distance_to_the_next_conduction_band_eV": 0.91, "hole_mass_mₑ": 2.6, "hole_masses_by_direction_mₑ": {"at 16° from a": 1.3, "at 12° from [10−1]": 3.6, "at 4° from the normal to the ac plane": 8.0}, "hole_density_of_states_mass_mₑ": 2.9, "effective_density_of_valence_states_at_300_K_per_cm3": 1.3e+20, "valence_top_at": "zone-boundary point k = (0, 0.5, −0.5)", "distance_to_the_next_valence_band_eV": 0.27}, "ground_state": {"method": "r²SCAN+rVV10", "program": "dft", "energy_above_hull_meV_per_atom": 23, "magnetic_order": "none"}, "run_times": {"this_property": ["r²SCAN+rVV10 single point with band energies, 5 runs (6 atoms, 60 k-points): from 5 s (bands at 255 k-points) to 11 s (bands at 284 k-points) on 16 vCPUs, summing to 39 s.", "r²SCAN+rVV10 single point with band energies (6 atoms, 60 k-points, bands at 1 k-point): 6 s on 4 vCPUs (AMD EPYC).", "BoltzTraP2, band interpolation and Boltzmann transport (6 atoms, 3 bands, 669 irreducible k-points): 11 s on 4 vCPUs (AMD EPYC).", "Together these used 12 vCPU-minutes."]}}